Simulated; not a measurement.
{"formula": "Ba2AgGa", "space_group": "P4/mmm", "property": "Bader charges", "method": {"name": "r²SCAN, with Bader's analysis of the density", "program": "our DFT code", "known_error": "In our tests on over 100 crystals, our DFT code's and VASP's mean charges of an element differed by 0.01 e in the median, and by about 0.3 e at most, in perchlorates, where our DFT code's match a calculation with all the electrons."}, "notes": ["A Bader charge is not an oxidation state: in a salt it's usually smaller, and in an alloy it also counts how the atoms share the space.", "Our own script averages the atoms' charges, and gives any maximum of the density on a bond between two like atoms of a non-metal or metalloid to those atoms.", "Electrons between the atoms, as in an electride, count as an atom's unless the density has a maximum there."], "structure": {"cell": {"a": 5.847, "c": 3.97}, "sites": [["Ba", "2e", 0, 0.5, 0.5], ["Ag", "1a", 0, 0, 0], ["Ga", "1c", 0.5, 0.5, 0]], "relaxed_in": "r²SCAN", "starting_structure": "a calculated one from the Alexandria database"}, "values": {"mean_charges_e": {"Ba": 1.11, "Ag": -1.01, "Ga": -1.21}, "mean_basin_volumes_Å3": {"Ba": 30.1, "Ag": 36.6, "Ga": 38.8}}, "ground_state": {"method": "r²SCAN", "program": "our DFT code", "energy_above_hull_meV_per_atom": 77, "magnetic_order": "none"}, "run_times": {"this_property": ["Our DFT code, r²SCAN single point with Bader charges (4 atoms, 1,536 k-points): 34 s on 4 vCPUs (Intel Xeon)."]}}